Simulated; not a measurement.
{"formula": "Nb2Au2Al", "space_group": "Cmmm", "property": "optical response and colour of a metal", "method": {"name": "r²SCAN", "program": "dft", "known_error": "In our tests on 21 metals, its reflectance near 633 nm missed the measured one by 4 percentage points in the median, but by 19 to 28 in copper, TiN and AuAl₂, and in an earlier test by 38 in VN."}, "notes": ["The spectrum is that of independent particles, without local fields or spin–orbit coupling. The free electrons' damping isn't calculated, but taken as 0.1 eV. The transitions between bands are smeared by 0.1 eV, and their lifetimes, which would smooth peaks and dips, are left out.", "A reflectance is a flat surface's at normal incidence, and the colour is that of its mirror reflection in daylight. They and ε are means over polarisations. The film is free-standing and has that mean ε, and the sunlight is AM1.5G. The sphere is far smaller than the wavelength, and a value for a range is a mean over photon energy.", "r²SCAN puts the filled d bands of Au too high, so any transitions from them begin too low, in a true metal by some tenths of an eV.", "The lowest plasmon is taken as the first energy at which ε₁ rises through zero with an ε₂ under 2, or under 5 if that zero is sharp. The strongest peak of energy loss can lie far higher. Over 8 eV ε₁ often grazes zero, so the plasmon can be many eV wide, and another zero could have counted. Its energy hasn't been tested against measurement."], "structure": {"cell": {"a": 4.509, "b": 13.195, "c": 2.875}, "sites": [["Nb", "4i", 0, 0.1035, 0], ["Au", "4j", 0, 0.3079, 0.5], ["Al", "2c", 0.5, 0, 0.5]], "relaxed_in": "r²SCAN", "starting_structure": "a calculated one from the Alexandria database"}, "values": {"unscreened_plasma_energy_of_free_electrons_eV": 4.32, "least_unscreened_plasma_energy_over_polarisations_eV": 3.05, "polarisation_of_plasmon_and_onset": "along c", "lowest_plasmon_eV": 13.31, "interband_onset_eV": null, "reflectance_percent": {"450 nm": 51, "550 nm": 56, "633 nm": 52, "650 nm": 53}, "permittivity_at_633_nm": {"ε1": 4.7, "ε2": 21}, "interband_ε2": {"0.5 eV": 61, "0.75 eV": 40, "1 eV": 30, "1.25 eV": 25, "1.5 eV": 23, "2 eV": 21, "3 eV": 17, "5 eV": 9.6}, "colour_CIELAB": {"L*": 79, "a*": -3, "b*": 3, "C*": 4}, "sunlight_absorbed_by_an_opaque_piece_percent": 42, "daylight_through_a_10_nm_film_percent": 19, "width_of_hyperbolic_range_eV": 0.0, "absorption_of_a_small_sphere_in_water_um2_per_um3": {"400 to 700 nm": 13, "700 to 1350 nm": 5.2}, "mean_interband_ε2_from_800_to_2500_nm": 34}, "ground_state": {"method": "r²SCAN", "program": "dft", "energy_above_hull_meV_per_atom": 39, "magnetic_order": "none"}, "notes_on_the_results": {"notes": ["The free electrons' plasma energy is 4.32 eV (3.8 along a, 3.1 along b and 5.7 along c). The plasmon is given for light polarised along c, where the crystal conducts best. That polarisation's ε₁ first rises through zero at 2.67 eV, but with an ε₂ of 16 that is too damped to count as a plasmon. The lowest zero that is sharp, or has little loss, is the plasmon at 13.31 eV.", "For light polarised along c, the ε₂ of the transitions between bands is already over 1 at 0.3 eV, the lowest energy that is looked at, so no onset is given. A clear window, in which it stays under 1 just above the plasmon, is looked for only where the plasmon lies under 5 eV.", "At 633 nm, by axis, ε is 4.4 + 19i along a, 12 + 25i along b and −2.0 + 19i along c. Depending on the polarisation, it reflects 49% along a, 52% along b and 55% along c, a contrast of 6 points.", "The absorption of a small sphere of it in water has no strong, clear peak between 0.5 and 5 eV, but rises to 52 μm² per μm³ by 5 eV. The sphere's plasmon needs ε₁ near −3.5 and a small ε₂.", "From 0.50 eV to 3.20 eV, ε₁ is negative for one polarisation and positive for another, and that is the widest of several such stretches. But to count as hyperbolic it has to be larger in size than ε₂ in both, and no such range is 0.05 eV wide. Within that stretch it comes nearest at 1.32 eV, where ε is −3.6 + 20i along a, 11 + 27i along b and −10 + 27i along c."]}, "run_times": {"this_property": ["r²SCAN single point with independent-particle optics (5 atoms, 720 k-points, 180-point k-mesh for the optics, 71 bands, k·p interpolation between the k-points): 36 s on 4 vCPUs (AMD EPYC)."]}}